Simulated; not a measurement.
{"formula": "V2O5", "space_group": "P-1", "property": "band gap", "method": {"name": "HSE06, without phonons or spin–orbit coupling, but for the values that name the coupling", "program": "dft", "known_error": "In our tests on 25 oxides of early transition metals to which it gave 2 to 4 eV, HSE06 missed the measured gap, mostly an edge of absorption, by 0.4 eV on average, and was usually too wide."}, "notes": ["HSE06's band edges were sought on its k-mesh, at points where the ground state's bands lie at or near their edges, and where its own levels pointed to a narrower gap. So a place that symmetry doesn't fix is usually taken from those bands, and is only rough.", "Coordinates of k are in the reciprocal axes of the conventional cell.", "The remaining notes are on the crystal's structure and ground state.", "A crystal with this formula and space group has been made, but this one began from another, predicted structure, and needn't have the same arrangement of atoms."], "caution": "The crystal's structure or ground state is in some doubt; see the notes after the results.", "structure": {"cell": {"a": 5.143, "b": 5.467, "c": 6.927, "alpha": 101.28, "beta": 93.96, "gamma": 89.91}, "sites": [["V", "2i", -0.0011, 0.4672, 0.3023], ["V", "2i", 0.2831, 0.1378, 0.0237], ["O", "2i", 0.0463, 0.8349, 0.8626], ["O", "2i", 0.1124, 0.3063, 0.7997], ["O", "2i", 0.2173, 0.5778, 0.522], ["O", "2i", 0.3458, 0.413, 0.1658], ["O", "2i", 0.4568, 0.9364, 0.1495]], "relaxed_in": "r²SCAN", "starting_structure": "a calculated one from the Open Quantum Materials Database"}, "values": {"band_gap_eV": 3.44, "gap_type": "indirect", "valence_top_at": "zone-boundary point k = (0.5, 0, 0)", "conduction_bottom_at": "near k = (−0.34, 0.38, 0.04)", "least_direct_gap_eV": 3.54, "least_direct_gap_at": "near k = (−0.43, 0.11, 0.1)", "band_gap_with_spin_orbit_eV": 3.44}, "measured": ["Measured on V2O5 (Pmmn): band gap 2.1 eV.", "Measured on V2O5 (orthorhombic, Pmmn): optical gap 2.2 eV (single crystal, optical absorption edge).", "Measured on V2O5 (layered bulk V2O5, Pmmn): optical gap 2.35 eV (optical measurement from earlier literature).", "Measured on V2O5 (Pmmn): smallest direct gap 2.3 eV (powder, diffuse reflectance)."], "ground_state": {"method": "r²SCAN", "program": "dft", "energy_above_hull_meV_per_atom": 100, "band_gap_eV": 2.32, "magnetic_order": "none"}, "notes_on_the_results": {"notes": ["Spin–orbit coupling doesn't change the gap in r²SCAN on this structure, and so is taken not to change HSE06's.", "The remaining notes are on the crystal's structure and ground state.", "The crystal lies 100 meV per atom above another structure of this formula, one from our own calculations in space group P4/n.", "Another structure of this formula, a measured one (COD 2020756) in space group Pmmn, lies 88 meV per atom below the crystal."]}, "run_times": {"this_property": ["HSE06 single point with band energies (14 atoms, 54 k-points, bands at 9 k-points): 25 s on 16 vCPUs (AMD EPYC).", "r²SCAN+SOC single point with band energies (14 atoms, 54 k-points, with a search for the band edges over many further k-points): 13 s on 16 vCPUs (AMD EPYC).", "Together these used 10 vCPU-minutes.", "Of these, the runs added for a study of the band edges with spin–orbit coupling (methods run: r²SCAN+SOC) used 3.5 vCPU-minutes.", "A calculation may also rest on runs that weren't added for it."]}}